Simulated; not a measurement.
{"formula": "Sc2MnGe2", "space_group": "P4/mbm", "property": "magnetocrystalline anisotropy and orbital moments", "method": {"name": "r²SCAN with spin–orbit coupling, in the projected form, by second variation, summed by tetrahedra, without the spins' canting", "program": "dft", "known_error": "On 20 ferromagnetic metals in our tests, given their measured structures and orders, it had the measured easy direction for 16 and the anisotropy constant within a factor of two for 10, but another order can reverse its sign. r²SCAN has no unique form for spins that can tilt. On 60 random magnets with small cells, in the DFT code but with smearing, older PAW data and coarser k-meshes, the spin–orbit part in its multicollinear form, which we trust less, differed from the projected form's by a median of 21%, and had the other sign for 6."}, "notes": ["The anisotropy is for 0 K, and includes the dipolar energy. We haven't tested the orbital moments against measurements.", "The remaining notes are on the crystal's structure and ground state.", "r²SCAN can give a metal moments that are too large, or that the real one lacks, and can choose the wrong order."], "values": {"anisotropy_constant_MJ_per_m3": 0.34, "anisotropy_energy_meV_per_magnetic_atom": 0.19, "easy_axis": "c", "direction_is_clear_of_the_k_point_error": true, "orbital_moments_μB": {"spins along c": {"Mn": 0.019}, "spins along a": {"Mn": 0.01}}}, "structure": {"cell": {"a": 6.706, "c": 4.038}, "sites": [["Sc", "4g", 0.1718, 0.6718, 0], ["Mn", "2b", 0, 0, 0.5], ["Ge", "4h", 0.3654, 0.8654, 0.5]], "relaxed_in": "r²SCAN", "starting_structure": "a calculated one from the Alexandria database"}, "ground_state": {"method": "r²SCAN", "program": "dft", "energy_above_hull_meV_per_atom": 25, "magnetic_order": "antiferromagnetic"}, "notes_on_the_results": {"notes": ["In the calculated order, spins are parallel out to 4.04 Å, and opposed in all of the Mn–Mn pairs at 4.74 Å and in all at 6.23 Å. The real crystal's pattern can be another.", "Spin–orbit coupling is added to the collinear state by second variation. In r²SCAN the spin moments within atomic spheres are Mn ±3.73 μB.", "The easy axis is c. Spins at right angles to it, along a, cost 0.191 meV per magnetic atom more, so K = 0.337 MJ/m³, to within about 0.012 from the k-points and how they are summed.", "In meV per magnetic atom, the energy along a less that along c is made of +0.142 from spin–orbit coupling in second variation with smearing, +0.005 from removing the smearing and +0.044 from the dipolar fields between the atoms (without a sample's shape). Half the change in each element's spin–orbit energy is Sc +0.011, Mn +0.159, Ge −0.028. That splits what two elements cause together equally between them, and would add up to the first part if second order were exact.", "Orbital moments are means over a site's atoms, projected on orthogonalised (Löwdin) atomic orbitals, in second variation, and positive where parallel to the atom's spin.", "The dipolar part is summed over the spin density of the run without spin–orbit coupling. It leaves out each atom's field on itself, taking an atom to be all the points that lie nearest to it. With touching spheres as the atoms, it would be +0.047 meV per magnetic atom, in place of +0.044.", "In its projected form, r²SCAN sees the spin density only along the direction that is being tested, so a tilt of the spins away from that direction has no exchange field. Symmetry lets the spins cant when they lie along some of these directions. The projected form leaves out the energy of that canting, which can exceed the whole anisotropy, and reverse its sign.", "The finest k-mesh has 2,000 points. The directions' energies are summed on it by tetrahedra, which have no smearing but converge more slowly with the k-mesh. The density, the spin and orbital moments and the elements' shares have a Gaussian smearing of 0.1 eV. The PAW data and the cutoff, of 528 eV, are the defaults of the DFT code."]}, "run_times": {"this_property": ["r²SCAN single point (10 atoms, 250 k-points, spin-polarised): 25 s on 4 vCPUs (Intel Xeon).", "NumPy and SciPy, dipolar sum over the spin density: 6 s on 4 vCPUs (Intel Xeon).", "r²SCAN single point with force-theorem magnetic anisotropy, continued from the converged state (10 atoms, 250 k-points, 2,000-point k-mesh for the non-self-consistent bands, spin-polarised): 5.5 min on 4 vCPUs (Intel Xeon).", "Together these used 24 vCPU-minutes."]}}